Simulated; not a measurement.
{"formula": "CaTe2O5", "space_group": "P2_1/c", "property": "lattice thermal conductivity", "of": {"temperature_K": 600}, "method": {"name": "the phonons' Boltzmann equation with three-phonon, four-phonon and isotope scattering, and wave-like tunnelling between branches, on forces from r²SCAN", "program": "The DFT code, phono3py 4.13 and FourPhonon 1.3, with our own scripts for the force constants", "known_error": "In our tests near 300 K, some in PBEsol, crystals that were too anharmonic for this method or had imaginary modes came out at 0.3 to 4 times the measured value."}, "notes": ["An element's sites are numbered in the order in which the structure lists them.", "Wavevectors q are in the reciprocal axes of the conventional cell.", "The values leave out spin–orbit coupling.", "The remaining notes are on the crystal's structure and ground state.", "The gap in r²SCAN is typically 20 to 30% too narrow, by our tests."], "caution": "Some of these results are doubtful; see the notes after them.", "values": {"conductivity_W_per_m_K": null}, "structure": {"cell": {"a": 9.469, "b": 5.735, "c": 11.093, "beta": 114.76}, "sites": [["Ca", "4e", 0.0221, 0.2012, 0.1396], ["Te", "4e", 0.2612, 0.6809, 0.2215], ["Te", "4e", 0.3492, 0.143, 0.4901], ["O", "4e", 0.1171, 0.6428, 0.5866], ["O", "4e", 0.1391, 0.511, 0.2855], ["O", "4e", 0.2043, 0.522, 0.8453], ["O", "4e", 0.2253, 0.0883, 0.5977], ["O", "4e", 0.4779, 0.6066, 0.0909]], "relaxed_in": "r²SCAN", "starting_structure": "a measured one from the Crystallography Open Database"}, "ground_state": {"method": "r²SCAN", "program": "dft", "energy_above_hull_meV_per_atom": 0, "magnetic_order": "none"}, "notes_on_the_results": {"notes": ["The conductivity isn't settled, since at 600 K the calculated widths of its phonons are on average 10.0% of their frequencies, and we trust this perturbation theory only up to 8%. The fitted force constants give no imaginary phonon.", "The solution itself came to 0.97 W/(m K), as a mean over directions. That and the figures below may be far off, and count as no values. In our tests, crystals that were too anharmonic mostly came out at 0.4 to 0.9 times their measured conductivities, but CuI at 4 times. The force constants were fitted to the forces in 70 randomly displaced supercells, with Born charges found by perturbation theory with r²SCAN.", "By direction, the solution came to 1.07 W/(m K) along a, 0.79 along b and 1.23 along c, and its principal values are 0.79, 0.81 and 1.30. The lowest lies along b.", "The heat capacity is 2.26 MJ/(m³ K). In displacements as large as classical thermal motion's, the cubic forces are 22% of the harmonic ones. The strongest bonds set that figure, which says little of a loosely held atom. Over all the modes, most of which carry little heat, the phonons' widths are on average 10.0% of their frequencies. Four-phonon collisions make 21% of the scattering of those that carry the heat.", "Half of the heat is carried by phonons below 34 cm⁻¹, and nine tenths below 235, in a spectrum that reaches 800 and whose widest gap runs from 522 to 562. Half is carried by free paths of over 9.3 nm, in modes that hold 0.42% of the heat capacity. Half is carried by phonons that are faster than 2.0 km/s, and half by those that live longer than 4.1 ps. These medians follow whichever modes still carry the heat, so more scattering can raise them.", "By frequency, in steps of 50 cm⁻¹ from zero, the shares of the heat are 72, 10, 3, 3, 2, 1, 2, 1 and 1%, with 5% above 450. By branch, counted from the lowest at each wavevector, the first 6 carry 24, 24, 22, 2, 2 and 1%, and the other 90 together 24%.", "These are the 8 modes with the largest shares of the heat on this mesh of 175 wavevectors, each with its number of equivalent wavevectors, its frequency, speed and lifetime, and their joint share: branch 3 at q = (1/5, 0, −1/5), ×2, 37 cm⁻¹, 4.3 km/s, 6.5 ps, 4.2%; branch 3 at q = (1/5, 1/7, −1/5), ×4, 38 cm⁻¹, 3.5 km/s, 4.5 ps, 3.6%; branch 1 at q = (0, 0, 1/5), ×2, 13 cm⁻¹, 2.1 km/s, 23 ps, 3.0%; branch 3 at q = (0, 0, 1/5), ×2, 24 cm⁻¹, 3.5 km/s, 7.5 ps, 2.8%; branch 3 at q = (0, 1/7, 1/5), ×4, 35 cm⁻¹, 3.0 km/s, 4.7 ps, 2.7%; branch 2 at q = (0, 0, 1/5), ×2, 15 cm⁻¹, 2.7 km/s, 12 ps, 2.7%; branch 2 at q = (0, 1/7, 0), ×2, 17 cm⁻¹, 2.0 km/s, 15 ps, 2.7%; branch 1 at q = (0, 1/7, 1/5), ×4, 19 cm⁻¹, 2.3 km/s, 7.4 ps, 2.7%. The modes nearest Γ also stand for the longer waves that the mesh misses, so their shares, and those of the lowest frequencies, depend on the mesh. The four-phonon rates are sampled at random, so the lifetime and share of a mode that is scattered mostly that way can be far off.", "It would be 13% higher without four-phonon scattering, the same with one isotope of each element, and the same by relaxation times, which treat every collision as resisting the flow. Tunnelling between modes gives 55% of it, or 0.54 W/(m K), which is left out of the shares of the heat above. Our own correction for the longest sound waves, which phono3py's mesh samples poorly, gives 8% of the conductivity. In grains of 100 nm, whose walls scatter every phonon, it is 0.91 W/(m K), or 94% as much. Of the heat in those grains, tunnelling aside, half is carried below 35 cm⁻¹ and nine tenths below 291, and the lowest three branches carry 67%. With the bulk crystal's tunnelling, the conductivity within such a grain is 1.01 W/(m K) along a, 0.75 along b and 1.15 along c. Tunnelling isn't calculated again for the mean values without four-phonon scattering, with one isotope of each element and in grains, but is held at 0.54 W/(m K).", "By the fitted force constants, the lowest optical mode at Γ is 56 cm⁻¹, with 79% of its kinetic energy on Te (55% on Te1 and 24% on Te2) and 11% on O; and the lowest mode of the waves that double the cell, at q = (1/2, 0, 0), is 23 cm⁻¹, moving the atoms mostly along b, with 61% of its kinetic energy on Te (45% on Te1 and 17% on Te2), 23% on O and 16% on Ca. Under 40 cm⁻¹ the fit can be off by tens of cm⁻¹, and can hide a weak instability.", "At 600 K its phonons are strongly damped. Heat then also shifts their frequencies, which is left out, and can change the value by a third or more.", "A separate calculation of its harmonic spectrum, by frozen waves, found no imaginary mode at its own wavevectors."]}, "run_times": {"this_property": ["Drawing of randomly displaced supercells: 3 s on 4 vCPUs (AMD EPYC).", "r²SCAN single point, 74 runs: from 14 s (96 atoms, 2 k-points) to 72 s (160 atoms, 6 k-points) on 16 vCPUs (AMD EPYC), summing to 41 min.", "r²SCAN DFPT permittivity and Born charges with their ground state (32 atoms, 16 k-points, further k-points of its own for the field's response): 33 s on 16 vCPUs (AMD EPYC).", "phono3py and FourPhonon, phonon Boltzmann transport with three-phonon scattering and randomly sampled four-phonon processes, after a fit of force constants to given forces (32 atoms, 175 three-phonon q-points): 8.6 min on 16 vCPUs (AMD EPYC).", "Together these used 13 vCPU-hours."]}}